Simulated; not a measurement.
{"formula": "MgFe2CoC", "space_group": "P4/mmm", "property": "relaxed structure and formation energy", "method": {"name": "r²SCAN", "program": "dft", "known_error": "On magnetic metals in our tests, it missed measured formation enthalpies by 0.08 eV per atom and volumes by 2% on average. Its competing phases and elements may have used any of our builds. Put on one zero, their energies agreed within 0.13 meV per atom in nine of ten, but about one magnetic run in fifty ended in another state."}, "notes": ["A learned potential took the relaxation's first steps, and DFT finished it. No distortion of lower symmetry was looked for, except any that an order of spins or orbitals brings, so the crystal may be unstable against one.", "The hull is built from a list of measured and predicted phases of these elements, in the same method. Most of those were relaxed by a learned potential and then loosely by DFT, which in a few left the potential's cell as it was.", "In our tests the cohesive energies of 22 transition metals missed by 0.4 eV per atom on average, and a compound carries its elements' errors in proportion.", "The states at the Fermi level are averaged over about 0.1 eV.", "Our list of phases has no other structure of this formula, so none was compared.", "r²SCAN puts the magnetic metals Cr, Fe and Co too low in energy beside many of their compounds, so one that has been made can seem unstable, most of all where that element is among its competing phases. In our tests, the formation energies of CoSb, Co₂P, Zr₂Co, HfCo₂, FeGe, FeSi and Cr₃Si lay about 0.1 to 0.2 eV per atom above measured ones, but those of Pt's alloys with Cr or Fe (CrPt₃, FePt, FePt₃ and Fe₃Pt) lay about as far below.", "r²SCAN can give a metal moments that are too large, or that the real one lacks, and can choose the wrong order."], "caution": "Some of these results are doubtful; see the notes after them.", "structure": {"cell": {"a": 3.869, "c": 3.884}, "sites": [["Mg", "1a", 0, 0, 0], ["Fe", "2e", 0, 0.5, 0.5], ["Co", "1c", 0.5, 0.5, 0], ["C", "1d", 0.5, 0.5, 0.5]], "relaxed_in": "r²SCAN", "before_relaxation": {"source": "a calculated one from the Alexandria database", "space_group": "P4/mmm", "cell": {"a": 3.796, "c": 3.831}, "sites": [["Mg", "1a", 0, 0, 0], ["Fe", "2e", 0, 0.5, 0.5], ["Co", "1c", 0.5, 0.5, 0], ["C", "1d", 0.5, 0.5, 0.5]]}}, "values": {"formation_energy_eV_per_atom": 0.112, "energy_above_hull_meV_per_atom": 211, "cohesive_energy_eV_per_atom": 4.56, "band_gap_eV": 0.0, "states_at_fermi_level_per_eV_per_atom": 0.34, "unenhanced_sommerfeld_coefficient_mJ_per_K2_per_mol_of_atoms": 0.79, "density_g_per_cm3": 5.91, "volume_Å3_per_atom": 11.63, "magnetic_order": "antiferromagnetic", "net_moment_μB_per_formula_unit": 0.0, "dimensions_of_bonding": 3, "is_polar": false, "nearest_neighbours_Å": {"Fe–C": 1.93, "Co–C": 1.94, "Mg–Co": 2.74}, "neighbours": {"Mg": "4 Co at 2.74 Å and 8 Fe at 2.74 Å [cuboctahedron]", "Fe": "2 C at 1.93 Å (180° apart), 4 Fe at 2.74 Å, 4 Mg at 2.74 Å and 4 Co at 2.74 Å", "Co": "2 C at 1.94 Å (180° apart), 4 Mg at 2.74 Å and 8 Fe at 2.74 Å", "C": "4 Fe at 1.93 Å and 2 Co at 1.94 Å [CFe₄Co₂ octahedron]"}, "shortest_distances_of_other_pairs_Å": {"Mg–Mg": 3.87, "Co–Co": 3.87}, "lowest_mixture_of_other_formulas": [{"formula": "Fe5Co3", "space_group": "Im-3m", "share_of_atoms": 0.32, "formation_energy_eV_per_atom": -0.182, "structure_is_from": "the Materials Project"}, {"formula": "Fe5Co2", "space_group": "R-3m", "share_of_atoms": 0.28, "formation_energy_eV_per_atom": -0.146, "structure_is_from": "Alexandria"}, {"formula": "C", "share_of_atoms": 0.2}, {"formula": "Mg", "share_of_atoms": 0.2}], "energy_above_that_mixture_meV_per_atom": 211}, "notes_on_the_results": {"notes": ["The formation energy is relative to hcp Mg, ferromagnetic bcc Fe, ferromagnetic fcc Co (lower in r²SCAN than its usual form) and graphite.", "In its magnetic order, a distortion strains the crystal by up to 2.0%, which is averaged out in the structure that is given.", "The search for the ground state has two passes, and its times and messages cover both. That descent is used where it ends clearly lower. The competing phases had no such descent, so a magnetic one may have a lower state too, which would raise the crystal against it.", "The filling of the orbitals can lower the symmetry, and so split sites and k-points that would be equivalent. The space group, polarity and names of k-points here are those of the structure with any slight distortion averaged out. To within 0.01 Å, the relaxed atoms themselves have the space group P-1."]}, "run_times": {"relaxation_and_ground_state": ["The learned potential PET-OMat, first guess at the structure, which DFT may not use (5 atoms): 12 s on 4 vCPUs (AMD EPYC).", "r²SCAN single point, 16 runs: from 6 s (5 atoms, 150 k-points, spin-polarised) to 17 s (5 atoms, 2,000 k-points, spin-polarised) on 4 vCPUs (AMD EPYC), summing to 3.0 min.", "r²SCAN single point, 3 runs (spin-polarised): from 9 s (10 atoms, 300 k-points, light settings) to 56 s (20 atoms, 500 k-points) on 16 vCPUs (AMD EPYC), summing to 90 s.", "r²SCAN relaxation (5 atoms, 686 k-points, spin-polarised, 6 steps): 18 s on 4 vCPUs (AMD EPYC).", "r²SCAN relaxation, 2 runs (spin-polarised): 18 s (10 atoms, 384 k-points, 6 steps) and 52 s (20 atoms, 196 k-points, 10 steps) on 16 vCPUs (AMD EPYC).", "r²SCAN single point, 3 runs (spin-polarised, light settings): from 13 s (5 atoms, 432 k-points) to 31 s (10 atoms, 300 k-points) on 4 vCPUs (AMD EPYC), summing to 60 s.", "r²SCAN single point, 2 runs (10 atoms, spin-polarised): 19 s (300 k-points, light settings) and 88 s (10×10×10 k-mesh) on 16 vCPUs (AMD EPYC).", "r²SCAN relaxation, with its SCF unconverged (10 atoms, 7×7×7 k-mesh, spin-polarised): 68 s on 16 vCPUs (AMD EPYC).", "r²SCAN relaxation (10 atoms, 7×7×7 k-mesh, spin-polarised, 9 steps): 7.5 min on 16 vCPUs (AMD EPYC).", "r²SCAN search for the lowest filling of the orbitals, 4 runs (spin-polarised, light settings): from 41 s (5 atoms, 588 k-points) to 1.9 min (10 atoms, 300 k-points) on 4 vCPUs (Intel Xeon), summing to 5.1 min.", "r²SCAN relaxation, 4 runs (10 atoms, spin-polarised): from 82 s (9×9×9 k-mesh, 4 steps) to 5.3 min (7×7×7 k-mesh, 11 steps) on 4 vCPUs (Intel Xeon), summing to 12 min.", "r²SCAN relaxation (10 atoms, 9×9×9 k-mesh, spin-polarised, 4 steps): 40 s on 16 vCPUs (Intel Xeon).", "r²SCAN single point (10 atoms, 300 k-points, spin-polarised, light settings): 45 s on 4 vCPUs (Intel Xeon).", "r²SCAN single point with band energies, 2 runs (10 atoms, 9×9×9 k-mesh, bands at 434 k-points, spin-polarised): 2.1 to 2.5 min each on 4 vCPUs (Intel Xeon).", "Together these used 5.5 vCPU-hours."]}}